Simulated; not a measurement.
{"formula": "K3Mn2Cl2F5", "space_group": "I4/mmm", "property": "magnetic ordering temperature, exchange couplings and magnons", "method": {"name": "r²SCAN+U (U = 1.7 eV on Mn) fit to collinear orders' energies, with a classical Monte Carlo", "program": "The DFT code and UppASD 6.0.2", "known_error": "On oxides and fluorides with a U it was mostly too low, and came within a quarter of the measured ordering temperature for 7 of 9 in our first test but only 1 of 11 in a second, where it gave 0.1 to 2 times the measured one, and it was far too high for a ferromagnetic iodide."}, "notes": ["The couplings are from the energies of collinear orders, with the relaxed crystal held. 13 runs were made, in cells of up to 24 atoms. The k-meshes have 20 to 49 points.", "The Curie–Weiss temperature is much rougher than an ordering temperature, and can have the wrong sign where couplings compete.", "A coupling's neighbours are the number of such pairs that an atom of its first site has, on average.", "With the same couplings, quantum spins S would have mean-field and Curie–Weiss temperatures (S + 1)/S times as large as these classical ones.", "With a U the couplings and magnons may still be too strong. Classical spins order too low, which can hide that in the temperature.", "The remaining notes are on the crystal's structure and ground state.", "In our tests on five chlorides and bromides, the gap in r²SCAN with a U was up to 1.5 eV too narrow. We have tested no fluoride, whose gap may be several eV too narrow.", "r²SCAN+U can choose the wrong magnetic order, or give one to a crystal that really has none."], "caution": "Some of these results are doubtful; see the notes after them.", "structure": {"cell": {"a": 4.272, "c": 23.717}, "sites": [["K", "2a", 0, 0, 0], ["K", "4e", 0, 0, 0.1699], ["Mn", "4e", 0, 0, 0.4123], ["Cl", "4e", 0, 0, 0.3062], ["F", "2b", 0, 0, 0.5], ["F", "8g", 0, 0.5, 0.085]], "relaxed_in": "r²SCAN+U (U = 1.7 eV on Mn)", "starting_structure": "a calculated one from the Alexandria database"}, "values": {"neel_temperature_K": 46, "mean_field_temperature_K": 91, "curie_weiss_temperature_K": -97, "model_keeps_the_order": true, "magnon_bandwidth_meV": 9.4, "fastest_magnon_speed_km_per_s": 3.7, "mean_spins_with_what_they_induce_μB": {"Mn": 5.0}, "chief_couplings": [{"pair": "Mn–Mn", "distance_Å": 4.16, "neighbours": 1, "spins": "opposed", "J_meV": -6.16}, {"pair": "Mn–Mn", "distance_Å": 4.27, "neighbours": 4, "spins": "opposed", "J_meV": -4.55}, {"pair": "Mn–Mn", "distance_Å": 5.96, "neighbours": 4, "spins": "parallel", "J_meV": -0.11}, {"pair": "Mn–Mn", "distance_Å": 6.04, "neighbours": 4, "spins": "parallel", "J_meV": -0.08}]}, "ground_state": {"method": "r²SCAN+U", "program": "dft", "energy_above_hull_meV_per_atom": 0, "magnetic_order": "antiferromagnetic"}, "notes_on_the_results": {"notes": ["They are fitted to E = −Σ J e·e over pairs of unit vectors, so a positive J favours parallel spins. There are 6 couplings, out to 8.3 Å, which take in those of longer bonds. Of the couplings, 2 are too small to tell from none, and taken as none. The fit misses the energies by 0.02 meV per spin, where those energies span 24 meV per spin.", "All of one atom's couplings add up to: Mn +23.6 meV. In such a sum each counts as positive where it favours this order. In the model, parallel spins lie 24 meV per spin above this order, with the structure held.", "In the model this order is stable against every small turn, so no spiral, canting or other order lies lower.", "In one direction its order has next to no stiffness, since its layers or chains are hardly coupled or since couplings cancel, and a lone layer or chain of such spins never quite orders. So the Monte Carlo's figure is only an estimate: the temperature at which the order spreads across the finite sample that was simulated, or across one of its layers. Whether and where the real crystal orders would depend on its anisotropy and on quantum fluctuations, which are left out.", "The magnons are from linear spin-wave theory without anisotropy. The long waves' speed in the slowest direction couldn't be settled."]}, "run_times": {"this_property": ["r²SCAN+U single point, 9 runs (spin-polarised): from 6 s (12 atoms, 49 k-points) to 24 s (24 atoms, 20 k-points) on 4 vCPUs, summing to 2.5 min.", "r²SCAN+U single point, 4 runs (24 atoms, 36 k-points, spin-polarised): 10 to 20 s each on 16 vCPUs (Intel Xeon), summing to 58 s.", "UppASD, classical Heisenberg Monte Carlo temperature scan with the model's ground state and spin waves (4 spins and 26 couplings per cell, supercells of some thousands of spins): 46 s on 16 vCPUs (AMD EPYC).", "Together these used 38 vCPU-minutes."]}}